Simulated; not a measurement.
{"formula": "LuAg2ScO4", "space_group": "P-3m1", "property": "band gap", "method": {"name": "HSE06, without phonons or spin–orbit coupling, but for the values that name the coupling", "program": "dft", "known_error": "In our tests on 80 compounds of Cu or Ag, HSE06 missed the measured gap by 0.35 eV on average, and was usually too narrow."}, "values": {"band_gap_eV": 3.54, "gap_type": "indirect", "valence_top_at": "M", "conduction_bottom_at": "Γ", "least_direct_gap_eV": 4.09, "least_direct_gap_at": "Γ", "band_gap_with_spin_orbit_eV": 3.49}, "structure": {"cell": {"a": 3.302, "c": 12.443}, "sites": [["Ag", "2d", "1/3", "2/3", 0.2545], ["Lu", "1a", 0, 0, 0], ["Sc", "1b", 0, 0, 0.5], ["O", "2d", "1/3", "2/3", 0.0879], ["O", "2d", "1/3", "2/3", 0.4209]], "relaxed_in": "r²SCAN", "starting_structure": "a calculated one from the Open Quantum Materials Database"}, "ground_state": {"method": "r²SCAN", "program": "dft", "energy_above_hull_meV_per_atom": 18, "band_gap_eV": 2.54, "magnetic_order": "none"}, "notes_on_the_results": {"notes": ["The gap with spin–orbit coupling is HSE06's, less the 0.05 eV that the coupling takes from the gap in r²SCAN on this structure."]}, "run_times": {"this_property": ["HSE06 single point with band energies (8 atoms, 98 k-points, bands at 4 k-points): 25 s on 16 vCPUs (Intel Xeon).", "r²SCAN+SOC single point with band energies (8 atoms, 98 k-points, with a search for the band edges over many further k-points): 9 s on 16 vCPUs (Intel Xeon).", "Together these used 9.1 vCPU-minutes.", "Of these, the runs added for a study of the band edges with spin–orbit coupling (methods run: r²SCAN+SOC) used 2.4 vCPU-minutes.", "A calculation may also rest on runs that weren't added for it."]}}